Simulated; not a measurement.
{"formula": "Rb3NaW2O8", "space_group": "P-3m1", "property": "large polarons", "method": {"name": "r²SCAN, by Fröhlich's model and Feynman's solution of it, from the band masses, the Born charges and the vibrations at Γ", "program": "dft", "known_error": "In our tests on six simple semiconductors and halides, the electrons' coupling lay within 20% of the value that follows from measurements in five (listed by Devreese, arXiv:cond-mat/0004497) and was half of it in CuCl (whose measured phonon we took from memory), and holes, edges of d or f bands and compounds of Pb, Bi or Po weren't tested."}, "notes": ["Spin–orbit coupling is left out. Where an edge is made of the levels of W, other than s levels, it can change that carrier's mass severalfold, and the other values change with the mass.", "Masses are in electron masses, at the polar phonons' energy from each band edge, and α is the Fröhlich coupling. The model leaves out short-range forces, which can trap a carrier whatever its α.", "The remaining notes are on the crystal's structure and ground state.", "In a wide-gap oxide of Ti, V, Nb, Ta, Mo or W, the gap in r²SCAN is typically 0 to 15% below the measured edge of absorption, by our tests."], "caution": "Some of these results are doubtful; see the notes after them.", "structure": {"cell": {"a": 6.148, "c": 7.902}, "sites": [["Rb", "1a", 0, 0, 0], ["Rb", "2d", "1/3", "2/3", 0.3422], ["Na", "1b", 0, 0, 0.5], ["W", "2d", "1/3", "2/3", 0.7778], ["O", "2d", "1/3", "2/3", 0.0018], ["O", "6i", 0.1771, 0.8229, 0.6958]], "relaxed_in": "r²SCAN", "starting_structure": "a calculated one from the Materials Project"}, "values": {"electron_frohlich_coupling": null, "electron_polaron_binding_meV": null, "electron_polaron_mass_m_e": null, "hole_frohlich_coupling": null, "hole_polaron_binding_meV": null, "hole_polaron_mass_m_e": null, "mean_longitudinal_polar_phonon_meV": null}, "ground_state": {"method": "r²SCAN", "program": "dft", "energy_above_hull_meV_per_atom": 1, "magnetic_order": "none"}, "notes_on_the_results": {"notes": ["A polar vibration is so soft that the coupling depends on small errors in the forces. The lowest polar one lies at 32 cm⁻¹, and its kinetic energy is 50% Rb and 46% O. Adding (2.5 meV)² to the square of each vibration's energy changes the coupling by more than our limit of 8%.", "ε∞ is 2.60 and ε₀ is 8.48, and 1/ε∞ − 1/ε₀, as a mean over directions, is 0.263. The longitudinal polar modes that screen most lie between 5 and 111 meV. One mean stands for them only roughly. Of all this, only ε∞ counts as a value.", "Electrons, at Γ: the conductivity mass is 0.56, and α uses ⟨√m⟩² = 0.56. Summed over the polar modes, α is 5.45, and with a mean phonon of 22 meV the length √(ħ/2mω) is 17.4 Å. The polaron is bound by 133 meV, and its mass is 2.9. With the band's anisotropy, the coupling is taken to add to the polaron's mass as α = 5.54 would in a round band. The polaron's mass is unsure, since at so strong a coupling it rises steeply with any error in α, and the carrier may trap itself. None of these numbers for the electrons counts as a value, since they rest on that soft vibration.", "Holes, at M: the conductivity mass is 4.8, and α uses ⟨√m⟩² = 5.7. Summed over the polar modes, α is 17.50, and with a mean phonon of 22 meV the length √(ħ/2mω) is 5.5 Å. The polaron is bound by 791 meV, and its mass is 19000. With the band's anisotropy, the coupling is taken to add to the polaron's mass as α = 21.75 would in a round band. By direction and band, the masses run from about 2.6 to 21 or more, so one mass stands for them only roughly. The polaron's binding and mass are unsure, since so strongly coupled a carrier may well trap itself and hop, which a large polaron's model doesn't describe. None of these numbers for the holes counts as a value, since they rest on that soft vibration."]}, "run_times": {"this_property": ["r²SCAN DFPT Γ-point phonons, permittivity and Born charges with their ground state (14 atoms, 36 k-points, further k-points of its own for the field's response): 21 s on 16 vCPUs (AMD EPYC).", "r²SCAN single point with band energies (14 atoms, 36 k-points, bands at 56 k-points): 18 s on 4 vCPUs (AMD EPYC).", "r²SCAN single point with band energies (14 atoms, 36 k-points, bands at 98 k-points): 9 s on 16 vCPUs (Intel Xeon).", "Together these used 9.2 vCPU-minutes."]}}